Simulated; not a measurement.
{"formula": "NaZnP", "space_group": "P4/nmm", "property": "point defect", "of": {"defect": "interstitial P"}, "method": {"name": "r²SCAN supercell at one k-point, searched from several starting structures in PBEsol, corrected for its size, and set against HSE06's band edges", "program": "VASP 6.6.1, with our DFT code for the band edges and the permittivity, and pydefect 0.10.1 for the correction"}, "notes": ["Charges from +3 to −3 were calculated, in a supercell of 48 atoms whose images lie 10.6 Å apart. There, at one mean-value k-point, away from Γ, VASP relaxed 24 defect structures with PBEsol, and then, with r²SCAN, the best at each charge that the defect held. A relaxation stops, often at its first step in the second functional, once it is predicted to gain under 4 meV more in the first or 8 meV in the second, and that gain is counted. One that runs out of steps may have up to 50 meV left. The size correction (after Kumagai and Oba) uses a static permittivity of 10.8 to 18.2 by axis.", "Each charge's spin was chosen at a k-point that splits degenerate levels, and in PBEsol unless another came close there, so a higher one may be the true one. Only its likeliest places were calculated, so a lower one may have been missed. Only the nearest neighbours are listed, so longer bonds may be left out.", "The remaining notes are on the crystal's structure and ground state.", "A real form can lie above another if it is made at high pressure or temperature. DFT can also misrank two forms, as r²SCAN puts rutile above anatase, and hcp Co above bcc.", "The gap in r²SCAN is typically 20 to 30% too narrow, by our tests."], "caution": "Some of these results are doubtful; see the notes after them.", "structure": {"origin_choice": 2, "cell": {"a": 4.03, "c": 6.864}, "sites": [["Na", "2c", 0.25, 0.25, 0.3552], ["Zn", "2a", 0.75, 0.25, 0], ["P", "2c", 0.25, 0.25, 0.7886]], "relaxed_in": "r²SCAN", "starting_structure": "a calculated one from the Materials Project"}, "values": {"host_band_gap_eV": 1.77, "stable_charges": [1, -1], "transition_levels": [{"charges": "+1/-1", "above_valence_band_eV": 0.69, "below_conduction_band_eV": 1.07}], "formation_energy_with_fermi_level_at_valence_band_top_eV": {"+2": 1.99, "+1": 1.84, "0": 3.03, "-1": 3.23}, "formation_energy_with_fermi_level_in_mid_gap_eV": 2.35, "growth_for_these_energies": {"favours_the_defect": "most", "chemical_potentials_from_elements_at_0_K_eV": {"P": -0.23}, "in_equilibrium_with": ["solid Na₃P₇ (structure by analogy)", "solid ZnP₂ from the Materials Project"]}, "opposite_growth": {"chemical_potentials_from_elements_at_0_K_eV": {"P": -1.26}, "in_equilibrium_with": ["solid NaZn₁₃ from the Materials Project", "solid Na₁₁Zn₂P₅ (structure by analogy)"], "adds_to_formation_energy_eV": 1.04}, "capture_of_a_carrier": {"charge_before": 0, "captures": "hole", "zero_phonon_line_eV": 1.19, "relaxation_energy_eV": 0.63, "mean_phonon_energy_meV": 24, "huang_rhys_factor": 25.8, "classical_barrier_to_nonradiative_capture_eV": 0.13, "emission_peak_if_radiative_eV": 0.56, "emission_width_at_300_K_eV": 0.44}}, "ground_state": {"method": "r²SCAN", "program": "our DFT code", "energy_above_hull_meV_per_atom": 21, "magnetic_order": "none"}, "notes_on_the_results": {"notes": ["Aligned by the mean electrostatic potential, HSE06's valence-band top lies 0.28 eV below r²SCAN's, and its conduction-band bottom 0.27 eV above r²SCAN's, whose gap is 1.21 eV with the supercell's settings. Unless it is said below, a deep level stays put while those edges move, so its depth changes by that edge's shift.", "The level (+1/−1) takes more than one electron at once (negative U), and there the charge 0 lies 0.49 eV higher.", "At a charge of −1, it has 1 P at 2.07 Å and 1 Na at 2.38 Å, and one Na atom has moved 0.7 Å away from it. At a charge of +1, it has 2 P at 2.24 Å, 1 Zn at 2.62 Å and 2 Na at 2.63 Å.", "From its element at 0 K, whatever else that would form, it costs 0.23 eV less.", "At a charge of 0 the defect can capture a hole from the valence-band top, which frees 1.19 eV. The atoms then move, by 3.2 amu^½ Å in mass-weighted distance, and give 0.63 eV to phonons, so the emission peaks at 0.56 eV. Of that relaxation, 0.07 eV is the correction for the cell's size, mostly for the ions' polarisation beyond it. The motion and its forces are only those within the cell. By the forces that set off that motion, the phonons' mean energy is 24 meV, and so the Huang–Rhys factor is 26. That makes the band 0.29 eV wide at half its height in the cold, and 0.44 eV at 300 K. The two states' parabolas cross 0.13 eV up, which is the classical barrier to capture without light. Any error in HSE06's gap passes into these energies. This capture is at the level (+1/0), 1.19 eV above the valence-band top and 0.58 eV below the conduction-band bottom. That isn't among the levels above, since the state at a charge of 0 misses being stable by 0.49 eV where it comes nearest. In that state, with one unpaired electron and 58% of the atoms' spin on three P, it has 1 Zn at 2.32 Å, 2 P at 2.38 to 2.44 Å and 4 Na at 2.63 to 2.86 Å. Stiff modes rule the phonons' mean energy, so the Huang–Rhys factor is a lower bound. In our tests in GaN, this method's emission peaks were 0.15 to 0.9 eV too low.", "With the Fermi level at the valence-band top, the formation energy is 3.19 eV at a charge of +3 and 7.92 eV at −3. By these runs those charges are never stable, and in a larger cell the defect may not keep them.", "The remaining notes are on the crystal's structure and ground state.", "The crystal lies 21 meV per atom above another structure of this formula, one built by analogy with a form of KZnP, in space group P6_3/mmc."], "on_the_method": {"known_error": "This sort of defect wasn't checked systematically, but donors' levels deeper than 0.1 eV were 0.4 eV from measured ones on average, and anion vacancies' 0.6 eV; formation energies were 0.5 eV off for Schottky and Frenkel pairs, nearly all in halides, and a like calculation of neutral oxygen vacancies was 0.8 eV off."}}, "run_times": {"this_property": ["Our DFT code, r²SCAN single point (6 atoms, 96 k-points): 4 s on 4 vCPUs (AMD EPYC).", "Our DFT code, HSE06 single point with band energies (6 atoms, 128 k-points, bands at 3 k-points): 28 s on 16 vCPUs (AMD EPYC).", "Our DFT code, r²SCAN single point with band energies (6 atoms, 245 k-points, bands at 4 k-points): 4 s on 4 vCPUs (AMD EPYC).", "Our DFT code, r²SCAN DFPT Γ-point phonons, permittivity and Born charges with their ground state (6 atoms, 192 k-points, 1,352-point k-mesh for the density and further k-points of its own for the field's response): 36 s on 16 vCPUs (Intel Xeon).", "pydefect, finite-size charge corrections, 29 runs: 2 to 3 s each on 4 vCPUs, summing to 77 s.", "Its runs, timed or not, include those on the perfect crystal, and any on an element, but not those behind its hull of competing phases."]}}